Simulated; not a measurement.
{"formula": "BaScHS2", "space_group": "P4/mmm", "property": "effective masses", "method": {"name": "r²SCAN without spin–orbit coupling or phonons, as the bare bands' conductivity masses, averaged over each edge's carriers at 300 K", "program": "The DFT code and BoltzTraP2 26.3.1", "known_error": "In our tests against HSE06 with spin–orbit coupling, r²SCAN's mean masses were 8% off for the electrons of 12 semiconductors and 13% off for the holes of nine, which were mostly too light."}, "notes": ["A carrier's mass is the harmonic mean over directions.", "The distance to the next band is the least at one k-point, among the states within 0.1 eV of the edge.", "The remaining notes are on the crystal's structure and ground state.", "The gap in r²SCAN is typically 20 to 30% too narrow, by our tests."], "values": {"electron_mass_mₑ": 0.52, "electron_masses_by_direction_mₑ": {"in the ab plane": 0.44, "along c": 0.89}, "electron_density_of_states_mass_mₑ": 1.1, "effective_density_of_conduction_states_at_300_K_per_cm3": 3.1e+19, "conduction_bottom_at": "R", "distance_to_the_next_conduction_band_eV": 0.91, "hole_mass_mₑ": 0.58, "hole_masses_by_direction_mₑ": {"in the ab plane": 0.43, "along c": 1.8}, "hole_density_of_states_mass_mₑ": 0.79, "effective_density_of_valence_states_at_300_K_per_cm3": 1.8e+19, "valence_top_at": "A", "distance_to_the_next_valence_band_eV": 0.52}, "structure": {"cell": {"a": 5.074, "c": 4.132}, "sites": [["Ba", "1a", 0, 0, 0], ["Sc", "1d", 0.5, 0.5, 0.5], ["H", "1c", 0.5, 0.5, 0], ["S", "2e", 0, 0.5, 0.5]], "relaxed_in": "r²SCAN", "starting_structure": "a calculated one from the Alexandria database"}, "ground_state": {"method": "r²SCAN", "program": "dft", "energy_above_hull_meV_per_atom": 32, "magnetic_order": "none"}, "run_times": {"this_property": ["r²SCAN single point with band energies, 6 runs (5 atoms, 96 k-points): from 13 s (bands at 247 k-points) to 17 s (bands at 320 k-points) on 4 vCPUs (Intel Xeon), summing to 90 s.", "BoltzTraP2, band interpolation and Boltzmann transport (5 atoms, 5 bands, 751 irreducible k-points): 36 s on 4 vCPUs (AMD EPYC).", "Together these used 8.4 vCPU-minutes."]}}